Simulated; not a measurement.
{"step": "CH2CHCHC* → CHCHCHC* + H*", "face": "IrAl(110)", "about": "Part of a network of reactions for the thermal atomic layer deposition of IrAl on itself. The slab was cut from the crystal at rev-vdW-DF2's lattice (a = 3.006 Å), and is 6.5 Å thick, with its lowest 50% of atoms held and Al and Ir outermost. In rev-vdW-DF2 it had the lowest surface energy, by only 1 to 3%, of 8 endings of 5 low-index faces that aren't polar, each in its smallest cell, at chemical potentials midway between those of the film's equilibria with its two neighbouring solids. In rev-vdW-DF2's tests of this slab with Cl, CO and an adatom, a finer k-mesh than the energies' moved an energy of adsorption by up to 0.04 eV (2.2%), a wider cell (where the site was the same) by 0.02 eV (1.0%), and more held layers by 0.08 eV (4.1%), where the percentages are of those energies' mean size.", "method": "Plane-wave PAW DFT in our DFT code. rev-vdW-DF2 made the structures and vibrations, from starts that learned potentials proposed, and r²SCAN+rVV10, optB88-vdW and RPBE are single points on those structures. optB88-vdW is close kin to rev-vdW-DF2, so their agreement shows little, and RPBE has no dispersion, so it binds large fragments too weakly. A star marks what is adsorbed. Each fragment is alone in its cell on a clean face, where a film that grows is crowded and rough. Energies are electronic, with no zero-point energy unless they say so. The slab is Al32Ir32, with its lowest 32 atoms held, in a cell of 1.02 nm² by 25 Å, with a dipole correction. Its k-mesh is 2×2 shifted for structures and 3×3 for energies, which are extrapolated from a Gaussian smearing of 0.2 eV. Each energy had a search for lower electronic states. rev-vdW-DF2's also tested for a magnet, and the other methods have spin only where it found one. Wavenumbers are with the slab held still, so by the reduced mass the stretch of a bond to one of its atoms is too low, by up to about half where that atom is much the lighter. Reactants and products are each at their lowest found, and apart, from runs that aren't among those timed here. Atoms count as bonded within 1.22 times the sum of their covalent radii plus 0.1 Å, and hollows of different stacking aren't told apart.", "search": "The learned potential PET-MAD began 18 scans and 40 guesses with the bonds half made, and refined the lowest, which it also tried at 24 other places. Another learned potential climbed from 32 copies of the lowest tops. DFT tried 3 of the lowest paths, and a lower one may exist. Moves between sites and conformers are taken to be faster than the step. One calculator jumped between all these structures, which is the likely cause of any warning on its trajectory's energy.", "known_errors": ["Against 15 barriers of small molecules on Ru, Rh, Ir and NiAl, derived from measurements (three are those of functionals that match molecular beams, one of them RPBE), the mean absolute error was 0.41 eV (46% of the mean size) in rev-vdW-DF2, 0.50 (55%) in r²SCAN+rVV10, 0.35 (39%) in optB88-vdW and 0.16 (18%) in RPBE. On average rev-vdW-DF2 put the 7 from the gas 0.56 eV (77%) too low, the 5 splittings on the surface 0.29 eV (31%) too low and the 3 recombinations 0.28 eV (22%) too high. In rev-vdW-DF2, 29 differences between them of over 0.2 eV (0.87 on average) were 58% off, and 86% had the right sign. So rev-vdW-DF2 missed our pass mark (0.2 eV and 25%, with differences under 50% off and 85% right in sign). RPBE met it. Trends between faces are barely tested. No measured case had a halogen, a precursor or a large ligand, or was on Mo or a silicide.", "A random 162 steps were searched again on PET-MAD alone, about three times as hard and from another seed. In rev-vdW-DF2 its top was over 0.1 eV lower (about 14% of a typical barrier) in 24, and that much higher in 11. Only 10 of the lower ones were converged saddles that lead to the products, and those were at most 0.5 eV lower.", "As a test of the program alone, VASP made r²SCAN+rVV10 single points on the same structures for 1099 steps of smaller fragments without spin. Its barriers differed from our DFT code's by a mean 0.004 eV (0.6% of their mean size), and by at most 0.03."], "outcome": "The top is a saddle that was converged on DFT's forces, with a negative curvature along its mode. DFT relaxations from its two sides gave the structures before and after it. Those could stop at 0.05 eV/Å, so either may be a shelf and no true minimum.", "top_above_the_reactants_eV": {"rev-vdW-DF2": 0.75, "r²SCAN+rVV10": 0.81, "optB88-vdW": 0.71, "RPBE": 0.72, "range": "0.10 eV, 13% of their mean size (0.10 eV without RPBE)"}, "reaction_energy_eV": {"rev-vdW-DF2": -0.02, "r²SCAN+rVV10": 0.01, "optB88-vdW": -0.04, "RPBE": -0.07, "range": "0.08 eV, of values near zero (0.05 eV without RPBE)", "signs": "too near zero to tell"}, "rates": {"about": "By transition-state theory, at kT/h over the highest in free energy of the top and the two sides, with no tunnelling, diffusion or count of equivalent paths. Where two fragments meet, a constant is per site, and is to be multiplied by both coverages. The adsorbate's atoms vibrate harmonically on a rigid slab, with imaginary modes and those under 50 cm⁻¹ raised to that, which understates the entropy of what is loosely bound.", "°C": [200, 300, 400], "forward": {"rev-vdW-DF2_zero_point_change_to_the_top_eV": -0.17, "rev-vdW-DF2_prefactor_over_the_top_at_300_°C_per_s": "1.5e+13", "log10_rate_constant_per_s": {"rev-vdW-DF2": [7.0, 8.1, 8.9], "r²SCAN+rVV10": [6.4, 7.6, 8.5], "optB88-vdW": [7.4, 8.5, 9.2], "RPBE": [7.3, 8.4, 9.2], "range": [1.0, 0.9, 0.7], "range_without_RPBE": [1.0, 0.9, 0.7]}}, "backward": {"rev-vdW-DF2_zero_point_change_to_the_top_eV": -0.04, "rev-vdW-DF2_prefactor_over_the_top_at_300_°C_per_s": "2.0e+12", "log10_rate_constant_per_s": {"rev-vdW-DF2": [4.5, 5.9, 6.8], "r²SCAN+rVV10": [4.3, 5.7, 6.7], "optB88-vdW": [4.7, 6.1, 7.0], "RPBE": [4.4, 5.8, 6.7], "range": [0.4, 0.4, 0.3], "range_without_RPBE": [0.4, 0.4, 0.3]}}}, "in_rev-vdW-DF2": {"apart": {"CH2CHCHC*": "C to 1 Al and 2 Ir; C to 1 Al; C to 1 Ir (×2)", "CHCHCHC*": "C to 1 Al and 2 Ir; C to 1 Al and 1 Ir", "H*": "H to 1 Ir"}, "along_the_path": {"before": {"eV_against_the_top_on_the_structures_mesh": -0.28, "parting_C6–H7_Å": 1.11, "bonded": "C to 2 Al and 2 Ir; C to 1 Ir"}, "top": {"eV_against_the_top_on_the_structures_mesh": 0.0, "parting_C6–H7_Å": 1.39, "bonded": "C to 2 Al and 2 Ir; C to 1 Ir; H to 1 Ir"}, "after": {"eV_against_the_top_on_the_structures_mesh": -0.78, "parting_C6–H7_Å": 3.23, "bonded": "C to 2 Al and 2 Ir; C to 1 Ir; H to 1 Ir"}}, "at_the_top": {"bonds_to_the_slab_Å": {"C1–Al(s)": [2.03, 2.05], "C1–Ir(s)": [2.27, 2.27], "C6–Ir(s)": [2.12], "H7–Ir(s)": [1.87]}, "own_bonds_Å": {"C1–C2": 1.42, "C2–H3": 1.09, "C2–C4": 1.38, "C4–H5": 1.09, "C4–C6": 1.43, "C6–H7": 1.39, "C6–H8": 1.1}, "bader_charge_e": -1.28, "bader_charges_e": {"C1": -1.13, "C2": -0.01, "H3": 0.05, "C4": -0.0, "H5": 0.04, "C6": -0.23, "H7": 0.0, "H8": 0.02}, "work_function_eV": {"clean": 5.22, "with_it": 4.67}, "d_band_centre_of_the_bonded_atoms_when_clean_eV": -1.69, "largest_move_of_a_slab_atom_Å": 0.29, "wavenumbers_cm-1": "704i 128 160 245 340 358 429 521 544 655 772 782 903 1007 1038 1110 1131 1150 1278 1380 1443 2960 3049 3067", "structure_Å": "C1 0.00 0.00 0.96; C2 -0.29 -0.11 2.35; H3 0.43 -0.60 3.02; C4 -1.50 0.36 2.80; H5 -1.77 0.30 3.86; C6 -2.47 0.81 1.85; H7 -3.13 -0.35 1.46; H8 -3.33 1.33 2.28; Al(s) -0.97 -1.44 -0.12; Al(s) 0.96 1.49 -0.02; Ir(s) -1.67 1.13 -0.09; Ir(s) 1.62 -1.09 -0.21; Ir(s) -3.50 -1.16 -0.17"}}, "run_times": ["a search for a fragment's poses with the learned potential PET-MAD (72 atoms): 606 s on 16 vCPUs (Intel Xeon).", "a search for a step's saddles with the learned potential PET-MAD (72 atoms): 369 s on 16 vCPUs (AMD EPYC).", "rev-vdW-DF2 search for a saddle and its ends in our DFT code, with the learned potential PET-MAD choosing the steps (72 atoms): 547 s on 16 vCPUs (AMD EPYC).", "rev-vdW-DF2 relaxation of a slab in our DFT code (64 atoms): 18 s on 16 vCPUs (AMD EPYC).", "rev-vdW-DF2 single point on a slab in our DFT code, with a search for lower electronic states, 3 runs (64 to 72 atoms): 13 to 248 s each on 16 vCPUs (AMD EPYC).", "r²SCAN+rVV10 single point on a slab in our DFT code, with a search for lower electronic states, 2 runs (64 to 72 atoms): 79 to 111 s each on 16 vCPUs (AMD EPYC).", "optB88-vdW single point on a slab in our DFT code, with a search for lower electronic states, 2 runs (64 to 72 atoms): 30 to 33 s each on 16 vCPUs (AMD EPYC).", "RPBE single point on a slab in our DFT code, with a search for lower electronic states, 2 runs (64 to 72 atoms): 19 to 26 s each on 16 vCPUs (AMD EPYC).", "searches for saddles and their ends with a learned potential, and not DFT (72 atoms): 6 s on one shared H100.", "rev-vdW-DF2 force constants of an adsorbate by finite differences in our DFT code, 2 runs (72 atoms): 298 to 739 s each on 16 vCPUs (AMD EPYC, Intel Xeon)."]}